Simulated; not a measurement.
{"formula": "AlH5", "space_group": "P2/m", "property": "refractive index and optical absorption", "method": {"name": "r²SCAN+rVV10 by independent particles, moved to HSE06's gap, without excitons, local fields, phonons or spin–orbit coupling", "program": "dft", "known_error": "In our tests on 54 crystals with direct gaps over 1.2 eV, it missed the refractive index measured below the gap by 3% on average, while Abbe numbers were about a quarter too high, and absorption near the edge was often only half the measured."}, "notes": ["Local fields would lower the index and the absorption most for light polarised perpendicular to its layers. In our tests on four layered semiconductors, that index less the one within the layers was 0.2 to 0.6 too high, so a large birefringence may be half the real one, and a small one many times too small or of the wrong sign.", "The onsets share the error of HSE06's gap. In our tests on 150 semiconductors to which it gave 1 to 4 eV, HSE06 missed the measured gap by 0.3 eV on average, and was up to about 1 eV too narrow in ionic ones.", "Coordinates of k are in the reciprocal axes of the conventional cell.", "The remaining notes are on the crystal's structure and ground state.", "The gap in r²SCAN+rVV10 is typically 20 to 30% too narrow, by our tests."], "values": {"refractive_index_at_long_wavelengths": 1.69, "electronic_permittivity": 2.85, "refractive_index_at_589_nm": 1.72, "refractive_index_at_589_nm_by_polarisation": {"at 6° from c": 1.61, "along b": 1.74, "nearly perpendicular to the bc plane": 1.81}, "birefringence_at_long_wavelengths": 0.176, "birefringence_at_589_nm": 0.195, "abbe_number": 30, "onset_of_direct_absorption_at_1_per_μm_eV": 5.47, "onset_above_band_gap_eV": 2.18, "onset_of_direct_absorption_at_10_per_μm_eV": 6.21, "direct_absorption_at_589_nm_per_μm": 0, "efficiency_of_an_ideal_solar_cell_0.5_μm_thick_by_direct_absorption_percent": 0.0}, "structure": {"cell": {"a": 2.612, "b": 3.386, "c": 6.322, "beta": 91.63}, "sites": [["Al", "1a", 0, 0, 0], ["H", "1b", 0, 0.5, 0], ["H", "2m", 0.4875, 0, 0.8176], ["H", "2n", 0.1075, 0.5, 0.5399]], "relaxed_in": "r²SCAN+rVV10", "starting_structure": "a calculated one from the Alexandria database"}, "ground_state": {"method": "r²SCAN+rVV10", "program": "dft", "energy_above_hull_meV_per_atom": 35, "magnetic_order": "none"}, "notes_on_the_results": {"notes": ["Every transition is moved up by 0.53 eV, which makes the least direct gap 3.35 eV, as in HSE06. The band gap in HSE06 is 3.29 eV, and without phonons nothing is absorbed between the two.", "The transition across r²SCAN+rVV10's least direct gap, at the zone-boundary point k = (0.5, 0.5, 0), is forbidden or nearly so: its Kane energy 2|p|²/m is under 0.01 eV. The first transition at that point whose mean Kane energy is 1 eV or more lies 2.09 eV higher.", "Direct absorption that is under 1 per μm, but can still matter in a thick piece, begins at the least direct gap of 3.35 eV.", "Some polarisation reaches 1 per μm at 5.44 eV, and at 6.71 eV all of them do, a spread of 1.27 eV. The first polarisation lies along b and the last along c, 90° apart.", "Up to 10 eV, the mean ε₂, smoothed by 0.1 eV, has peaks of 5.3 at 7.9 eV and 5.8 at 9.1 eV."]}, "run_times": {"this_property": ["HSE06 single point with band energies (6 atoms, 216 k-points, bands at 3 k-points): 6 s on 16 vCPUs (Intel Xeon).", "r²SCAN+rVV10 single point with independent-particle optics (6 atoms, 288 k-points, 144-point k-mesh for the optics, 19 bands, k·p interpolation between the k-points): 24 s on 4 vCPUs (Intel Xeon).", "r²SCAN+rVV10 single point with independent-particle optics (6 atoms, 288 k-points, 1 k-point for the optics, 10 empty bands): 6 s on 4 vCPUs (Intel Xeon).", "Together these used 3.6 vCPU-minutes."]}}